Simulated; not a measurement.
{"material": "monolayer Bi₂Se₃ on Bi(0001)", "family": "contacts to monolayer semiconductors", "design": {"channel": "Bi2Se3", "contact": "Bi", "face": null}, "system": "monolayer Bi₂Se₃ on Bi(0001)", "channel": "Bi₂Se₃", "contact": "Bi", "contact_structure": "arsenic type", "contact_face": "(0001)", "method": "One unstrained sheet on a slab of the contact, relaxed in r²SCAN+rVV10 by our DFT code, with 0.1 eV of Gaussian smearing, from a structure that the learned potential PET-MAD had chosen and relaxed. The Fermi level and the electrostatic potential are from r²SCAN+rVV10 single points in our DFT code. The work of separation is from r²SCAN+rVV10 single points on the whole and its two parts, in our DFT code. The free sheet's HSE06 band edges, from our DFT code, with spin–orbit shifts from HSE06 runs with and without the coupling in our DFT code, are placed by the electrostatic potential at the sheet's innermost atoms. The values are the cells' weighted mean. The check against measurements used spin–orbit shifts from r²SCAN+rVV10 in VASP, and wasn't repeated with the shifts that are used here.", "check_against_measurements": {"summary": "Against published spectra of 18 monolayers on clean conductors (such as those of Bruix et al.), hole barriers were 0.20 eV off (root mean square, and 0.64 at worst), and the change from one channel to another 0.13 eV off, while three monolayer transistors' electron barriers (Xing et al. and Liu et al.) were 0.16 to 0.63 eV under the calculated ones. The change from one contact to another is much less sure: in those spectra it was 0.23 eV off, no better than predicting no change (0.20), and in devices, mostly of thicker flakes that were calculated as one sheet, it was 0.34 eV off against 0.42, a gain that rests on one laboratory's series, with only 5 of 14 large calculated changes measured at half their size or more. One more measured contact gave no result, as its relaxation didn't settle. A later comparison, with one spectrum each of MoSSe, WSSe, PtTe₂, phosphorene, arsenene and PbI₂ (such as that of Sakano et al.), was worse: their hole barriers were 0.38 eV off (0.73 for phosphorene), and a change of channel 0.41 eV, against 0.73 for predicting none. Beyond those, only the dichalcogenides of Mo and W, PtSe₂, InSe and GaSe were compared. The other properties, the metallic compounds and most of the other contacts weren't.", "properties": {"electron barrier": {"bar": "missed, with an error of 0.23 eV in a change of contact in spectra, against 0.20 for predicting no change, though it met the bar in devices and, over all the spectra, for a change of channel", "least_change_taken_as_resolved": "0.45 eV"}, "hole barrier": {"bar": "missed, with an error of 0.23 eV in a change of contact in spectra, against 0.20 for predicting no change, though it met the bar in devices and, over all the spectra, for a change of channel", "least_change_taken_as_resolved": "0.45 eV"}}, "failed": {"a barrier's change between two contacts, against spectra": "an error in a change of 0.23 eV, against a bar of 0.40 and 0.20 for predicting no change, though it beat that against devices"}}, "limits": "This is an ideal, clean and static contact to an undoped sheet, unlike a metal that is evaporated straight onto one. The free sheet's edges are moved rigidly, which leaves out the contact's screening of the gap and the mixing of their states. Barriers read from transistors can be far lower. Only pure Fe, Co and Ni have spin, and no charge density wave is looked for, though a contact's free top layer can relax into one. The sheet can shift one thin slab's work function by up to about 0.3 eV.", "caution": "Some of these results are doubtful; see the notes after them.", "definitions": "The electron barrier is the sheet's conduction edge less the Fermi level, and the hole barrier the Fermi level less its valence edge. The spacing is between the two facing planes of atoms. The work of separation parts the two without letting either relax.", "free_sheet": {"structure": "quintuple layer", "lattice_A": [4.129, 4.129], "ionisation_energy_eV": 6.283, "electron_affinity_eV": 5.511}, "values": {"electron_barrier_eV": -0.827, "hole_barrier_eV": 1.599, "work_function_of_slab_underside_eV": 4.334, "vacuum_level_change_on_adding_sheet_eV": 0.368, "rigid_work_of_separation_J_per_m2": 0.317, "spacing_between_outer_planes_A": 3.028}, "cells": [{"contact_thickness": "6 planes", "contact_strains": [0.036, 0.036], "area_A2": 132.91, "weight": 0.5, "values": {"electron_barrier_eV": -0.826, "hole_barrier_eV": 1.598, "work_function_of_slab_underside_eV": 4.334, "vacuum_level_change_on_adding_sheet_eV": 0.37, "rigid_work_of_separation_J_per_m2": 0.316, "spacing_between_outer_planes_A": 3.022}, "largest_force_eV_per_A": 0.028, "structure_from_learned_potential": {"cell_A": [[12.388, 0.0, 0.0], [-6.194, 10.729, 0.0], [0.0, 0.0, 33.523]], "symbols": ["Bi", "Bi", "Se", "Se", "Se", "Bi", "Bi", "Se", "Se", "Se", "Bi", "Bi", "Se", "Se", "Se", "Bi", "Bi", "Se", "Se", "Se", "Bi", "Bi", "Se", "Se", "Se", "Bi", "Bi", "Se", "Se", "Se", "Bi", "Bi", "Se", "Se", "Se", "Bi", "Bi", "Se", "Se", "Se", "Bi", "Bi", "Se", "Se", "Se", "Bi", "Bi", "Bi", "Bi", "Bi", "Bi", "Bi", "Bi", "Bi", "Bi", "Bi", "Bi", "Bi", "Bi", "Bi", "Bi", "Bi", "Bi", "Bi", "Bi", "Bi", "Bi", "Bi", "Bi", "Bi", "Bi", "Bi", "Bi", "Bi", "Bi", "Bi", "Bi", "Bi", "Bi", "Bi", "Bi", "Bi", "Bi", "Bi", "Bi", "Bi", "Bi"], "positions_A": [[7.949, 1.888, 24.949], [10.01, 3.086, 21.036], [7.965, 4.284, 22.991], [7.911, 1.861, 19.496], [10.01, 3.086, 26.505], [5.886, 5.474, 24.964], [7.989, 6.665, 21.063], [5.922, 7.876, 22.982], [5.923, 5.421, 19.544], [7.949, 6.677, 26.516], [3.819, 9.048, 24.934], [5.895, 10.256, 21.038], [3.817, 11.429, 22.968], [3.853, 9.044, 19.46], [5.885, 10.245, 26.494], [12.07, 1.894, 24.937], [14.122, 3.124, 21.109], [12.05, 4.301, 22.981], [12.088, 1.935, 19.464], [14.135, 3.081, 26.505], [10.011, 5.468, 24.966], [12.078, 6.678, 21.036], [10.029, 7.855, 22.977], [10.027, 5.464, 19.448], [12.077, 6.657, 26.523], [7.945, 9.05, 24.953], [9.999, 10.229, 21.065], [7.946, 11.444, 22.984], [7.953, 9.053, 19.458], [10.023, 10.24, 26.515], [16.201, 1.891, 24.966], [18.282, 3.064, 21.153], [16.209, 4.291, 23.004], [16.183, 1.936, 19.556], [18.277, 3.09, 26.506], [14.137, 5.473, 24.962], [16.245, 6.686, 21.093], [14.146, 7.842, 22.983], [14.205, 5.512, 19.505], [16.206, 6.668, 26.503], [12.077, 9.042, 24.963], [14.145, 10.213, 21.051], [12.081, 11.396, 22.995], [12.063, 9.062, 19.458], [14.153, 10.234, 26.502], [0.008, -0.017, 16.55], [4.443, 1.507, 16.442], [0.845, 4.587, 16.496], [-2.648, 7.659, 16.53], [8.852, 3.107, 16.519], [5.283, 6.15, 16.46], [1.74, 9.183, 16.544], [2.593, 6.648, 14.986], [7.095, 8.192, 14.991], [9.727, 0.514, 15.045], [6.212, 3.598, 14.969], [-0.876, 9.661, 14.969], [1.747, 2.017, 14.993], [-1.79, 5.134, 14.968], [4.424, 8.685, 12.547], [-3.54, 10.218, 12.547], [-0.885, 2.554, 12.547], [7.964, 5.62, 12.547], [7.079, 1.022, 12.547], [3.54, 4.087, 12.547], [0.0, 7.152, 12.547], [0.885, 4.598, 11.028], [5.309, 6.131, 11.028], [1.77, 9.196, 11.028], [4.424, 1.533, 11.028], [-2.655, 7.663, 11.028], [0.0, 0.0, 11.028], [8.849, 3.065, 11.028], [2.655, 6.642, 8.531], [7.079, 8.174, 8.531], [9.734, 0.511, 8.531], [6.194, 3.576, 8.531], [-0.885, 9.707, 8.531], [1.77, 2.044, 8.531], [-1.77, 5.109, 8.531], [-0.885, 2.554, 7.0], [3.54, 4.087, 7.0], [0.0, 7.152, 7.0], [-3.54, 10.218, 7.0], [7.964, 5.62, 7.0], [4.424, 8.685, 7.0], [7.079, 1.022, 7.0]]}, "structure_after_dft": {"cell_A": [[12.388, 0.0, 0.0], [-6.194, 10.729, 0.0], [0.0, 0.0, 33.523]], "symbols": ["Bi", "Bi", "Se", "Se", "Se", "Bi", "Bi", "Se", "Se", "Se", "Bi", "Bi", "Se", "Se", "Se", "Bi", "Bi", "Se", "Se", "Se", "Bi", "Bi", "Se", "Se", "Se", "Bi", "Bi", "Se", "Se", "Se", "Bi", "Bi", "Se", "Se", "Se", "Bi", "Bi", "Se", "Se", "Se", "Bi", "Bi", "Se", "Se", "Se", "Bi", "Bi", "Bi", "Bi", "Bi", "Bi", "Bi", "Bi", "Bi", "Bi", "Bi", "Bi", "Bi", "Bi", "Bi", "Bi", "Bi", "Bi", "Bi", "Bi", "Bi", "Bi", "Bi", "Bi", "Bi", "Bi", "Bi", "Bi", "Bi", "Bi", "Bi", "Bi", "Bi", "Bi", "Bi", "Bi", "Bi", "Bi", "Bi", "Bi", "Bi", "Bi"], "positions_A": [[7.957, 1.891, 24.929], [10.014, 3.09, 21.039], [7.96, 4.29, 22.994], [7.918, 1.873, 19.492], [10.011, 3.083, 26.486], [5.894, 5.479, 24.942], [7.978, 6.662, 21.061], [5.922, 7.882, 22.986], [5.908, 5.435, 19.536], [7.94, 6.679, 26.498], [3.825, 9.052, 24.92], [5.89, 10.249, 21.023], [3.817, 11.426, 22.968], [3.838, 9.04, 19.452], [5.883, 10.245, 26.478], [12.077, 1.896, 24.923], [14.127, 3.11, 21.107], [12.042, 4.299, 22.994], [12.086, 1.929, 19.462], [14.143, 3.074, 26.482], [10.02, 5.473, 24.954], [12.074, 6.676, 21.04], [10.03, 7.859, 22.991], [10.021, 5.462, 19.447], [12.082, 6.655, 26.507], [7.95, 9.049, 24.94], [10.001, 10.225, 21.064], [7.946, 11.44, 22.984], [7.952, 9.044, 19.452], [10.029, 10.248, 26.496], [16.209, 1.89, 24.942], [18.279, 3.073, 21.133], [16.207, 4.291, 22.996], [16.183, 1.925, 19.545], [18.28, 3.093, 26.478], [14.14, 5.478, 24.947], [16.228, 6.684, 21.092], [14.143, 7.839, 22.988], [14.187, 5.499, 19.509], [16.206, 6.668, 26.482], [12.082, 9.047, 24.951], [14.14, 10.221, 21.041], [12.087, 11.392, 22.994], [12.058, 9.054, 19.452], [14.162, 10.242, 26.484], [0.011, -0.021, 16.511], [4.473, 1.508, 16.385], [0.846, 4.568, 16.442], [-2.639, 7.672, 16.51], [8.879, 3.12, 16.474], [5.273, 6.172, 16.402], [1.763, 9.2, 16.502], [2.59, 6.657, 14.91], [7.114, 8.197, 14.923], [9.744, 0.521, 14.966], [6.232, 3.608, 14.903], [-0.862, 9.654, 14.899], [1.757, 2.007, 14.92], [-1.78, 5.151, 14.896], [4.424, 8.685, 12.544], [-3.54, 10.218, 12.544], [-0.885, 2.554, 12.544], [7.964, 5.62, 12.544], [7.079, 1.022, 12.544], [3.54, 4.087, 12.544], [0.0, 7.152, 12.544], [0.885, 4.598, 11.012], [5.309, 6.131, 11.012], [1.77, 9.196, 11.012], [4.424, 1.533, 11.012], [-2.655, 7.663, 11.012], [0.0, 0.0, 11.012], [8.849, 3.065, 11.012], [2.655, 6.642, 8.636], [7.079, 8.174, 8.636], [9.734, 0.511, 8.636], [6.194, 3.576, 8.636], [-0.885, 9.707, 8.636], [1.77, 2.044, 8.636], [-1.77, 5.109, 8.636], [-0.885, 2.554, 7.084], [3.54, 4.087, 7.084], [0.0, 7.152, 7.084], [-3.54, 10.218, 7.084], [7.964, 5.62, 7.084], [4.424, 8.685, 7.084], [7.079, 1.022, 7.084]]}}, {"contact_thickness": "8 planes", "contact_strains": [0.036, 0.036], "area_A2": 132.91, "weight": 0.5, "values": {"electron_barrier_eV": -0.828, "hole_barrier_eV": 1.6, "work_function_of_slab_underside_eV": 4.333, "vacuum_level_change_on_adding_sheet_eV": 0.366, "rigid_work_of_separation_J_per_m2": 0.319, "spacing_between_outer_planes_A": 3.033}, "largest_force_eV_per_A": 0.025, "structure_from_learned_potential": {"cell_A": [[12.388, 0.0, 0.0], [-6.194, 10.729, 0.0], [0.0, 0.0, 37.458]], "symbols": ["Bi", "Bi", "Se", "Se", "Se", "Bi", "Bi", "Se", "Se", "Se", "Bi", "Bi", "Se", "Se", "Se", "Bi", "Bi", "Se", "Se", "Se", "Bi", "Bi", "Se", "Se", "Se", "Bi", "Bi", "Se", "Se", "Se", "Bi", "Bi", "Se", "Se", "Se", "Bi", "Bi", "Se", "Se", "Se", "Bi", "Bi", "Se", "Se", "Se", "Bi", "Bi", "Bi", "Bi", "Bi", "Bi", "Bi", "Bi", "Bi", "Bi", "Bi", "Bi", "Bi", "Bi", "Bi", "Bi", "Bi", "Bi", "Bi", "Bi", "Bi", "Bi", "Bi", "Bi", "Bi", "Bi", "Bi", "Bi", "Bi", "Bi", "Bi", "Bi", "Bi", "Bi", "Bi", "Bi", "Bi", "Bi", "Bi", "Bi", "Bi", "Bi", "Bi", "Bi", "Bi", "Bi", "Bi", "Bi", "Bi", "Bi", "Bi", "Bi", "Bi", "Bi", "Bi", "Bi"], "positions_A": [[7.947, 1.894, 28.884], [10.013, 3.094, 24.972], [7.966, 4.289, 26.927], [7.918, 1.868, 23.43], [10.009, 3.092, 30.439], [5.886, 5.479, 28.901], [7.991, 6.674, 24.999], [5.922, 7.882, 26.919], [5.924, 5.43, 23.482], [7.949, 6.685, 30.451], [3.82, 9.053, 28.866], [5.897, 10.26, 24.974], [3.819, 11.435, 26.905], [3.852, 9.053, 23.393], [5.885, 10.251, 30.426], [12.07, 1.9, 28.87], [14.118, 3.129, 25.044], [12.05, 4.307, 26.917], [12.087, 1.936, 23.396], [14.136, 3.086, 30.442], [10.011, 5.473, 28.902], [12.077, 6.685, 24.972], [10.032, 7.862, 26.911], [10.028, 5.471, 23.381], [12.077, 6.661, 30.458], [7.946, 9.057, 28.889], [10.002, 10.231, 25.002], [7.948, 11.452, 26.918], [7.954, 9.06, 23.39], [10.026, 10.246, 30.451], [16.202, 1.899, 28.904], [18.285, 3.07, 25.09], [16.212, 4.297, 26.938], [16.184, 1.938, 23.495], [18.278, 3.097, 30.445], [14.138, 5.478, 28.9], [16.242, 6.693, 25.028], [14.149, 7.847, 26.917], [14.201, 5.519, 23.438], [16.206, 6.673, 30.439], [12.079, 9.048, 28.9], [14.145, 10.22, 24.986], [12.082, 11.402, 26.933], [12.066, 9.066, 23.389], [14.155, 10.239, 30.436], [0.006, -0.016, 20.489], [4.446, 1.505, 20.383], [0.846, 4.588, 20.439], [-2.647, 7.661, 20.471], [8.856, 3.103, 20.461], [5.284, 6.153, 20.401], [1.744, 9.186, 20.486], [2.593, 6.65, 18.922], [7.096, 8.194, 18.926], [9.728, 0.513, 18.976], [6.215, 3.599, 18.909], [-0.872, 9.659, 18.904], [1.748, 2.017, 18.93], [-1.789, 5.133, 18.907], [4.424, 8.685, 16.503], [-3.54, 10.218, 16.503], [-0.885, 2.554, 16.503], [7.964, 5.62, 16.503], [7.079, 1.022, 16.503], [3.54, 4.087, 16.503], [0.0, 7.152, 16.503], [0.885, 4.598, 14.98], [5.309, 6.131, 14.98], [1.77, 9.196, 14.98], [4.424, 1.533, 14.98], [-2.655, 7.663, 14.98], [0.0, 0.0, 14.98], [8.849, 3.065, 14.98], [2.655, 6.642, 12.547], [7.079, 8.174, 12.547], [9.734, 0.511, 12.547], [6.194, 3.576, 12.547], [-0.885, 9.707, 12.547], [1.77, 2.044, 12.547], [-1.77, 5.109, 12.547], [-0.885, 2.554, 11.027], [3.54, 4.087, 11.027], [0.0, 7.152, 11.027], [-3.54, 10.218, 11.027], [7.964, 5.62, 11.027], [4.424, 8.685, 11.027], [7.079, 1.022, 11.027], [0.885, 4.598, 8.535], [5.309, 6.131, 8.535], [1.77, 9.196, 8.535], [4.424, 1.533, 8.535], [-2.655, 7.663, 8.535], [0.0, 0.0, 8.535], [8.849, 3.065, 8.535], [9.734, 0.511, 7.0], [1.77, 2.044, 7.0], [-1.77, 5.109, 7.0], [7.079, 8.174, 7.0], [6.194, 3.576, 7.0], [2.655, 6.642, 7.0], [-0.885, 9.707, 7.0]]}, "structure_after_dft": {"cell_A": [[12.388, 0.0, 0.0], [-6.194, 10.729, 0.0], [0.0, 0.0, 37.458]], "symbols": ["Bi", "Bi", "Se", "Se", "Se", "Bi", "Bi", "Se", "Se", "Se", "Bi", "Bi", "Se", "Se", "Se", "Bi", "Bi", "Se", "Se", "Se", "Bi", "Bi", "Se", "Se", "Se", "Bi", "Bi", "Se", "Se", "Se", "Bi", "Bi", "Se", "Se", "Se", "Bi", "Bi", "Se", "Se", "Se", "Bi", "Bi", "Se", "Se", "Se", "Bi", "Bi", "Bi", "Bi", "Bi", "Bi", "Bi", "Bi", "Bi", "Bi", "Bi", "Bi", "Bi", "Bi", "Bi", "Bi", "Bi", "Bi", "Bi", "Bi", "Bi", "Bi", "Bi", "Bi", "Bi", "Bi", "Bi", "Bi", "Bi", "Bi", "Bi", "Bi", "Bi", "Bi", "Bi", "Bi", "Bi", "Bi", "Bi", "Bi", "Bi", "Bi", "Bi", "Bi", "Bi", "Bi", "Bi", "Bi", "Bi", "Bi", "Bi", "Bi", "Bi", "Bi", "Bi", "Bi"], "positions_A": [[7.958, 1.897, 28.868], [10.016, 3.095, 24.976], [7.96, 4.295, 26.931], [7.92, 1.881, 23.428], [10.013, 3.089, 30.425], [5.894, 5.485, 28.881], [7.978, 6.668, 24.998], [5.922, 7.886, 26.924], [5.908, 5.442, 23.472], [7.941, 6.684, 30.437], [3.825, 9.058, 28.859], [5.89, 10.254, 24.961], [3.818, 11.431, 26.906], [3.838, 9.046, 23.389], [5.884, 10.251, 30.416], [12.078, 1.902, 28.862], [14.128, 3.115, 25.042], [12.044, 4.305, 26.931], [12.087, 1.933, 23.399], [14.144, 3.08, 30.42], [10.021, 5.479, 28.893], [12.075, 6.681, 24.977], [10.031, 7.865, 26.928], [10.022, 5.468, 23.384], [12.083, 6.661, 30.446], [7.951, 9.054, 28.878], [10.002, 10.231, 25.0], [7.946, 11.445, 26.922], [7.952, 9.05, 23.39], [10.03, 10.254, 30.434], [16.209, 1.896, 28.881], [18.28, 3.079, 25.068], [16.208, 4.297, 26.934], [16.184, 1.931, 23.479], [18.281, 3.098, 30.417], [14.14, 5.484, 28.885], [16.228, 6.689, 25.029], [14.143, 7.845, 26.925], [14.186, 5.503, 23.444], [16.207, 6.673, 30.421], [12.083, 9.053, 28.889], [14.14, 10.228, 24.978], [12.088, 11.399, 26.931], [12.059, 9.06, 23.388], [14.162, 10.247, 30.423], [0.011, -0.021, 20.436], [4.473, 1.507, 20.312], [0.847, 4.567, 20.368], [-2.64, 7.672, 20.434], [8.879, 3.119, 20.399], [5.272, 6.171, 20.326], [1.763, 9.2, 20.428], [2.59, 6.657, 18.832], [7.114, 8.197, 18.845], [9.744, 0.521, 18.888], [6.233, 3.607, 18.825], [-0.861, 9.653, 18.82], [1.758, 2.007, 18.842], [-1.78, 5.15, 18.819], [4.424, 8.685, 16.466], [-3.54, 10.218, 16.466], [-0.885, 2.554, 16.466], [7.964, 5.62, 16.466], [7.079, 1.022, 16.466], [3.54, 4.087, 16.466], [0.0, 7.152, 16.466], [0.885, 4.598, 14.926], [5.309, 6.131, 14.926], [1.77, 9.196, 14.926], [4.424, 1.533, 14.926], [-2.655, 7.663, 14.926], [0.0, 0.0, 14.926], [8.849, 3.065, 14.926], [2.655, 6.642, 12.576], [7.079, 8.174, 12.576], [9.734, 0.511, 12.576], [6.194, 3.576, 12.576], [-0.885, 9.707, 12.576], [1.77, 2.044, 12.576], [-1.77, 5.109, 12.576], [-0.885, 2.554, 11.04], [3.54, 4.087, 11.04], [0.0, 7.152, 11.04], [-3.54, 10.218, 11.04], [7.964, 5.62, 11.04], [4.424, 8.685, 11.04], [7.079, 1.022, 11.04], [0.885, 4.598, 8.664], [5.309, 6.131, 8.664], [1.77, 9.196, 8.664], [4.424, 1.533, 8.664], [-2.655, 7.663, 8.664], [0.0, 0.0, 8.664], [8.849, 3.065, 8.664], [9.734, 0.511, 7.109], [1.77, 2.044, 7.109], [-1.77, 5.109, 7.109], [7.079, 8.174, 7.109], [6.194, 3.576, 7.109], [2.655, 6.642, 7.109], [-0.885, 9.707, 7.109]]}}], "notes_on_the_results": {"notes": ["in the slab's own method the sheet's conduction edge lies at −0.32 eV from the Fermi level, so with 0.1 eV of smearing electrons enter that band and hold the Fermi level there; the electron barrier uses HSE06's edge with its spin–orbit shift, which lies at −0.51 eV from that one", "a negative electron barrier means that there is none, and its size is overstated, by up to 0.51 eV, since in the slab's own method, which has no spin–orbit coupling, that band begins to fill so much later"]}, "run_times": ["starting structure from the learned potential PET-MAD, 2 runs (87 to 101 atoms): 33 to 40 s each on 16 vCPUs (AMD EPYC).", "r²SCAN+rVV10 relaxation in our DFT code (87 atoms): 691 s on 16 vCPUs (AMD EPYC).", "r²SCAN+rVV10 single point in our DFT code, 2 runs (87 to 101 atoms): 159 to 203 s each on 60 vCPUs (AMD EPYC).", "r²SCAN+rVV10 single points on the whole and its two parts in our DFT code (87 atoms): 370 s on 16 vCPUs (AMD EPYC).", "r²SCAN+rVV10 relaxation in our DFT code (101 atoms): 817 s on 60 vCPUs (AMD EPYC).", "r²SCAN+rVV10 single points on the whole and its two parts in our DFT code (101 atoms): 165 s on 60 vCPUs (AMD EPYC).", "HSE06 run on the free sheet of Bi₂Se₃ for its spin–orbit shifts, without the coupling, started from r²SCAN, in our DFT code (5 atoms): 58 s on 16 vCPUs (Intel Xeon).", "HSE06 run on the free sheet of Bi₂Se₃ for its spin–orbit shifts, with the coupling, started from r²SCAN, in our DFT code (5 atoms): 725 s on 16 vCPUs (Intel Xeon)."]}